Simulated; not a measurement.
{"formula": "RbKSiSe3", "space_group": "C2/m", "property": "relaxed structure and formation energy", "method": {"name": "r²SCAN+rVV10", "program": "dft"}, "notes": ["A learned potential took the relaxation's first steps, and DFT finished it. No distortion of lower symmetry was looked for, except any that an order of spins or orbitals brings, so the crystal may be unstable against one.", "The hull is built from a list of measured and predicted phases of these elements, in the same method. Most of those were relaxed by a learned potential and then loosely by DFT, which in a few left the potential's cell as it was.", "A label such as Se1 counts that element's sites, in the structure's order.", "The formation energy is relative to bcc Rb, bcc K, diamond Si and trigonal Se.", "The gap in r²SCAN+rVV10 is typically 20 to 30% too narrow, by our tests."], "structure": {"cell": {"a": 13.442, "b": 6.993, "c": 9.598, "beta": 123}, "sites": [["Rb", "4i", 0.0865, 0, 0.3697], ["K", "4i", 0.3143, 0, 0.1857], ["Si", "4i", 0.3836, 0, 0.8193], ["Se", "4g", 0, 0.2525, 0], ["Se", "4i", 0.2061, 0, 0.785], ["Se", "4i", 0.3913, 0, 0.5939]], "relaxed_in": "r²SCAN+rVV10", "before_relaxation": {"source": "a calculated one, made by putting other elements into a structure from the Materials Project or the Crystallography Open Database and relaxing it with the learned potential PET-OMat", "space_group": "C2/m", "cell": {"a": 13.994, "b": 7.165, "c": 10.046, "beta": 124.57}, "sites": [["Rb", "4i", 0.088, 0, 0.3724], ["K", "4i", 0.3197, 0, 0.1822], ["Si", "4i", 0.3843, 0, 0.823], ["Se", "4g", 0, 0.2553, 0], ["Se", "4i", 0.2093, 0, 0.7838], ["Se", "4i", 0.3895, 0, 0.6037]]}}, "values": {"formation_energy_eV_per_atom": -1.13, "energy_above_hull_meV_per_atom": 9, "cohesive_energy_eV_per_atom": 3.58, "band_gap_eV": 2.29, "gap_is_direct": false, "least_direct_gap_eV": 2.44, "density_g_per_cm3": 3.42, "volume_Å3_per_atom": 31.53, "magnetic_order": "none", "dimensions_of_bonding": 3, "is_polar": false, "nearest_neighbours_Å": {"Si–Se": 2.22, "K–Se": 3.29, "Rb–Se": 3.36}, "neighbours": {"Rb": "7 Se at 3.36 to 3.55 Å", "K": "7 Se (5 at 3.29 to 3.53 and 2 at 3.99 Å) [2 more Se at 4.15 Å]", "Si": "4 Se (2 at 2.22 and 2 at 2.34 Å) [SiSe₄ tetrahedron, angles 95 to 118°]", "Se1": "2 Si at 2.34 Å (85° apart), 2 Rb at 3.55 Å and 2 K at 3.99 Å", "Se2": "1 Si at 2.22 Å, 3 K (1 at 3.29 and 2 at 3.53 Å) and 2 Rb at 3.36 and 3.39 Å", "Se3": "1 Si at 2.22 Å, 2 K at 3.32 and 3.46 Å and 3 Rb (1 at 3.44 and 2 at 3.51 Å)"}, "shortest_distances_of_other_pairs_Å": {"Si–Si": 3.16, "Rb–Si": 3.97}, "lowest_mixture_of_other_formulas": [{"formula": "K2SiSe3", "space_group": "P-1", "share_of_atoms": 0.5, "formation_energy_eV_per_atom": -1.129, "structure_is_by_analogy": true}, {"formula": "Rb2SiSe3", "space_group": "C2/m", "share_of_atoms": 0.5, "formation_energy_eV_per_atom": -1.146, "structure_is_by_analogy": true}], "energy_above_that_mixture_meV_per_atom": 7}, "notes_on_the_results": {"notes": ["Through its 4 Se, Si shares an edge with 1 Si. That count leaves out Rb and K.", "The crystal lies 9 meV per atom above another structure of this formula, one from OQMD in space group C2/m too but with its atoms arranged differently. That structure has a formation energy of −1.139 eV per atom and 31.3 Å³ per atom, and is listed with 12 atoms in its primitive cell. On its own mesh of k-points, that structure's gap is 2.3 eV in r²SCAN+rVV10.", "No moments survive from a start with parallel spins.", "The band gap is indirect, from Γ to the zone-boundary point k = (1, 0, −0.5). The least direct gap lies at the zone-boundary point k = (1, 0, −0.5). Here k is in the reciprocal axes of the conventional cell."], "on_the_method": {"known_error": "On compounds with a large volume per atom in our tests, it missed measured formation enthalpies by 0.06 eV per atom and volumes by 1.7% on average. Its competing phases and elements may have used any of our builds. Put on one zero, their energies agreed within 0.13 meV per atom in nine of ten, but about one magnetic run in fifty ended in another state."}}, "run_times": {"relaxation_and_ground_state": ["The learned potential PET-MAD, first guess at the structure, which DFT may not use (12 atoms): 9 s on 4 vCPUs (AMD EPYC).", "r²SCAN+rVV10 single point (12 atoms, 30 k-points, spin-polarised): 31 s on 4 vCPUs (Intel Xeon).", "r²SCAN+rVV10 single point (12 atoms, 108 k-points): 13 s on 16 vCPUs (Intel Xeon).", "r²SCAN+rVV10 relaxation (12 atoms, 30 k-points, 6 steps): 21 s on 16 vCPUs (Intel Xeon).", "r²SCAN+rVV10 single point with band energies, 2 runs (12 atoms, 30 k-points): 10 s (bands at 33 k-points) and 15 s (bands at 73 k-points) on 16 vCPUs (Intel Xeon).", "Together these used 18 vCPU-minutes."]}}